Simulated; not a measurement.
{"formula": "CaFe2(P2O7)2", "space_group": "P-1", "property": "magnetic ordering temperature, exchange couplings and magnons", "method": {"name": "r²SCAN+U (U = 2.5 eV on Fe) fit to collinear orders' energies, with a classical Monte Carlo", "program": "The DFT code and UppASD 6.0.2", "known_error": "On oxides and fluorides with a U it was mostly too low, and came within a quarter of the measured ordering temperature for 7 of 9 in our first test but only 1 of 11 in a second, where it gave 0.1 to 2 times the measured one, and it was far too high for a ferromagnetic iodide."}, "notes": ["The couplings are from the energies of collinear orders, with the relaxed crystal held. 26 runs were made, in cells of up to 42 atoms. The k-meshes have 20 to 48 points.", "The Curie–Weiss temperature is much rougher than an ordering temperature, and can have the wrong sign where couplings compete.", "A coupling's neighbours are the number of such pairs that an atom of its first site has, on average.", "With the same couplings, quantum spins S would have mean-field and Curie–Weiss temperatures (S + 1)/S times as large as these classical ones.", "With a U the couplings and magnons may still be too strong. Classical spins order too low, which can hide that in the temperature.", "An element's sites are numbered as they come in the structure.", "The remaining notes are on the crystal's structure and ground state.", "In our tests on oxides, the gap in r²SCAN with a U missed measured ones by 0.5 eV on average, and was about as often too wide as too narrow.", "r²SCAN+U can choose the wrong magnetic order, or give one to a crystal that really has none."], "structure": {"cell": {"a": 4.794, "b": 7.06, "c": 7.817, "alpha": 89.41, "beta": 88.05, "gamma": 72.41}, "sites": [["Ca", "1a", 0, 0, 0], ["Fe", "1b", 0, 0, 0.5], ["Fe", "1e", 0.5, 0.5, 0], ["P", "2i", 0.0408, 0.3802, 0.2452], ["P", "2i", 0.3852, 0.2189, 0.7112], ["O", "2i", 0.0912, 0.2039, 0.3612], ["O", "2i", 0.1014, 0.6604, 0.9191], ["O", "2i", 0.1842, 0.0863, 0.7224], ["O", "2i", 0.1885, 0.438, 0.6615], ["O", "2i", 0.3188, 0.4331, 0.2076], ["O", "2i", 0.385, 0.8276, 0.4295], ["O", "2i", 0.5071, 0.2289, 0.8902]], "relaxed_in": "r²SCAN+U (U = 2.5 eV on Fe)", "starting_structure": "a guess, made by putting other elements into another crystal's structure, and relaxing or resizing it with learned potentials"}, "values": {"curie_temperature_K": 31, "mean_field_temperature_K": 47, "curie_weiss_temperature_K": -57, "model_keeps_the_order": true, "magnon_bandwidth_meV": 5.4, "mean_spins_with_what_they_induce_μB": {"Fe1": 5.0, "Fe2": 5.0}, "chief_couplings": [{"pair": "Fe1–Fe1", "distance_Å": 4.79, "neighbours": 2, "spins": "parallel", "J_meV": -0.14}, {"pair": "Fe1–Fe1", "distance_Å": 7.24, "neighbours": 2, "spins": "parallel", "J_meV": -0.13}, {"pair": "Fe2–Fe2", "distance_Å": 4.79, "neighbours": 2, "spins": "parallel", "J_meV": -0.98}, {"pair": "Fe2–Fe2", "distance_Å": 7.24, "neighbours": 2, "spins": "parallel", "J_meV": -0.02}, {"pair": "Fe1–Fe2", "distance_Å": 5.29, "neighbours": 2, "spins": "opposed", "J_meV": -0.3}, {"pair": "Fe1–Fe2", "distance_Å": 5.36, "neighbours": 2, "spins": "opposed", "J_meV": -1.21}, {"pair": "Fe1–Fe2", "distance_Å": 6.14, "neighbours": 2, "spins": "opposed", "J_meV": -3.15}, {"pair": "Fe1–Fe2", "distance_Å": 6.29, "neighbours": 2, "spins": "opposed", "J_meV": -2.07}]}, "ground_state": {"method": "r²SCAN+U", "program": "dft", "energy_above_hull_meV_per_atom": 0, "magnetic_order": "ferrimagnetic"}, "notes_on_the_results": {"notes": ["They are fitted to E = −Σ J e·e over pairs of unit vectors, so a positive J favours parallel spins. There are 14 couplings, out to 9.0 Å, which take in those of longer bonds. Of the couplings, 6 are too small to tell from none, and taken as none. The fit has no separate term for 2 bonds within that reach. The fit misses the energies by 0.01 meV per spin, where those energies span 13 meV per spin.", "All of one atom's couplings add up to: Fe1 +12.9, Fe2 +11.4 meV. In such a sum each counts as positive where it favours this order. In the model, parallel spins lie 13 meV per spin above this order, with the structure held.", "In the model this order is stable against every small turn, so no spiral, canting or other order lies lower.", "The magnons are from linear spin-wave theory without anisotropy, and long waves travel at 3.7 km/s in the fastest direction and 0.70 in the slowest.", "The remaining notes are on the crystal's structure and ground state.", "Its opposed Fe moments are equal, as in an antiferromagnet, and it counts as ferrimagnetic only because no symmetry relates their sites."]}, "run_times": {"this_property": ["r²SCAN+U single point, 26 runs (spin-polarised): from 10 s (21 atoms, 48 k-points) to 43 s (42 atoms, 36 k-points) on 16 vCPUs (AMD EPYC), summing to 9.8 min.", "UppASD, classical Heisenberg Monte Carlo temperature scan with the model's ground state and spin waves (2 spins and 12 couplings per cell, supercells of some thousands of spins): 22 s on 16 vCPUs (AMD EPYC).", "Together these used 2.7 vCPU-hours."]}}